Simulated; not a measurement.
{"formula": "Al2TiO5", "space_group": "Cmcm", "property": "point defect", "of": {"defect": "Tb on Ti's site"}, "method": {"name": "r²SCAN supercell at one k-point, searched from several starting structures in PBEsol, corrected for its size, and set against HSE06's band edges, with the 4f electrons of Tb held in the core, as many as Tb³⁺ has", "program": "VASP 6.6.1, with our DFT code for the band edges and the permittivity, and pydefect 0.10.1 for the correction", "known_error": "This sort of defect wasn't checked systematically, but donors' levels deeper than 0.1 eV were 0.4 eV from measured ones on average, and anion vacancies' 0.6 eV; any level at which the 4f shell of Tb gains or loses an electron is missing, and so is any charge that needs one, and localised holes were up to 0.8 eV too deep; formation energies were 0.5 eV off for Schottky and Frenkel pairs, nearly all in halides, and a like calculation of neutral oxygen vacancies was 0.8 eV off."}, "notes": ["Charges from +3 to −1 were calculated, in a supercell of 96 atoms whose images lie 10.0 Å apart. There, at one mean-value k-point, away from Γ, VASP relaxed 13 defect structures with PBEsol, and then, with r²SCAN, the best at each charge that the defect held. A relaxation stops, often at its first step in the second functional, once it is predicted to gain under 4 meV more in the first or 8 meV in the second, and that gain is counted. One that runs out of steps may have up to 50 meV left. The size correction (after Kumagai and Oba) uses a static permittivity of 9 to 24 by axis.", "The 4f electrons of Tb are held in the core, so any band edge, level or trapping that they would bring is left out.", "O₂ is taken as no richer than at 1000 K and 1 bar, and all else is at 0 K.", "This Tb has no valence electron left to give once the defect's charge is −1, so at +3 the further holes are on the host's atoms, some of which may have formed a new bond. Only the nearest neighbours are listed, so longer bonds may be left out. In such a compound of Ti, HSE06's gap may be too wide as well as too narrow, and the levels' depths err with it. The edges' error also passes into the formation energies of charged states, and of those with a shallow or localised carrier.", "The remaining notes are on the crystal's structure and ground state.", "In a wide-gap oxide of Ti, V, Nb, Ta, Mo or W, the gap in r²SCAN is typically 0 to 15% below the measured edge of absorption, by our tests."], "caution": "Some of these results are doubtful; see the notes after them.", "structure": {"cell": {"a": 3.592, "b": 9.347, "c": 9.671}, "sites": [["Al", "8f", 0, 0.1405, 0.0557], ["Ti", "4c", 0, 0.8159, 0.25], ["O", "4c", 0, 0.2359, 0.25], ["O", "8f", 0, 0.0445, 0.617], ["O", "8f", 0, 0.3125, 0.5665]], "relaxed_in": "r²SCAN", "starting_structure": "a calculated one from the Materials Project"}, "values": {"host_band_gap_eV": 4.75, "stable_charges": [3, 0, -1], "further_charges_may_be_stable": true, "transition_levels": [{"charges": "+3/0", "above_valence_band_eV": 1.19, "below_conduction_band_eV": 3.56}, {"charges": "0/-1", "above_valence_band_eV": 1.44, "below_conduction_band_eV": 3.31, "kind": "hole localised at the defect"}], "formation_energy_with_fermi_level_at_valence_band_top_eV": {"+3": 0.1, "+1": 2.88, "0": 3.67, "-1": 5.1}, "formation_energy_with_fermi_level_in_mid_gap_eV": 2.73, "growth_for_these_energies": {"favours_the_defect": "most", "chemical_potentials_from_elements_at_0_K_eV": {"Tb": -8.56, "Ti": -7.78}, "in_equilibrium_with": ["the phases into which the crystal would decompose, in its place", "O₂ gas at 1000 K and 1 bar", "solid Al₂O₃ from the Materials Project", "solid Tb₂Ti₂O₇ from the Materials Project"]}, "unpaired_electrons_outside_4f_shells": {"+3": 0, "0": 1, "-1": 0}, "capture_of_a_carrier": {"charge_before": 0, "captures": "electron", "zero_phonon_line_eV": 3.31, "relaxation_energy_eV": 1.34, "mean_phonon_energy_meV": 86, "huang_rhys_factor": 15.5, "classical_barrier_to_nonradiative_capture_eV": 0.73, "emission_peak_if_radiative_eV": 1.97, "emission_width_at_300_K_eV": 0.83}}, "ground_state": {"method": "r²SCAN", "program": "our DFT code", "energy_above_hull_meV_per_atom": 23, "magnetic_order": "none"}, "notes_on_the_results": {"notes": ["Aligned by the mean electrostatic potential, HSE06's valence-band top lies 0.76 eV below r²SCAN's, and its conduction-band bottom 0.54 eV above r²SCAN's, whose gap is 3.45 eV with the supercell's settings. Unless it is said below, a deep level stays put while those edges move, so its depth changes by that edge's shift.", "The level (+3/0) is where those two charges cross, but the charge +2 may be stable between them, since its electron might trap itself in so polar a crystal, and no distortion that would trap it was calculated. Whatever that state's energy, the charges +3 and +1 cross 1.39 eV above the valence-band top and 3.36 eV below the conduction-band bottom. At the level (0/−1) the hole is localised on a pair of O that were 2.33 Å apart. Its energy is taken from the orbital that it empties, in the distorted cell with that orbital filled, since r²SCAN would spread it out, and moves with the valence-band top from r²SCAN to HSE06.", "At a charge of −1, it has 6 O at 2.06 to 2.30 Å, where Ti had 6 O at 1.83 to 2.14 Å. At a charge of +3, it has 6 O at 2.17 to 2.38 Å, where Ti had 6 O at 1.83 to 2.14 Å, and lies 0.3 Å off the site. At a charge of 0 the defect has the localised hole. It is shared by two O, which close from 2.33 to 2.10 Å and hold 39% and 30% of its orbital.", "At a charge of +1 it or the atoms near it can rearrange, but the best such structure that was found misses being stable by 0.40 eV where it comes nearest: it has 6 O at 2.12 to 2.18 Å, where Ti had 6 O at 1.83 to 2.14 Å, and 2 O atoms have moved 0.7 Å off their sites.", "These energies put the crystal 23 meV per atom above its competing phases of other formulas, which is within the functional's error, so it is taken as level with them, which narrows the chemical potentials' range or fixes them.", "At a charge of 0 the defect can capture an electron from the conduction-band bottom, which frees 3.31 eV. The atoms then move, by 1.7 amu^½ Å in mass-weighted distance, and give 1.34 eV to phonons, so the emission peaks at 1.97 eV. Of that relaxation, 0.33 eV is the correction for the cell's size, mostly for the ions' polarisation beyond it. The motion and its forces are only those within the cell. By the forces that set off that motion, the phonons' mean energy is 86 meV, and so the Huang–Rhys factor is 16. That makes the band 0.80 eV wide at half its height in the cold, and 0.83 eV at 300 K. The two states' parabolas cross 0.73 eV up, which is the classical barrier to capture without light. Any error in HSE06's gap passes into these energies. Stiff modes rule the phonons' mean energy, so the Huang–Rhys factor is a lower bound. This isn't the light of a transition within Tb's own d or f shells, which wasn't calculated. The electron is taken from its band's edge, though by this method it first traps itself in this crystal, by 0.53 eV, which would lower the zero-phonon line by as much. In our tests in GaN, this method's emission peaks were 0.15 to 0.9 eV too low.", "These further numbers aren't settled. A state at a charge of +2 isn't counted, since this method can't put a further, loosely held hole on the same footing as the trapped first one. If it is counted, then by r²SCAN's own states, at +3, +2, +1, 0 and −1, without the trapped one, (+3/−1) lies 1.25 eV above the valence-band top, and the metastable (+3/+2) lies 2.16 eV above the valence-band top.", "By this method a hole also traps itself in the perfect crystal, by 0.39 eV, so no more than the rest of its depth binds it to the defect."]}, "run_times": {"this_property": ["Our DFT code, r²SCAN single point (16 atoms, 80 k-points): 15 s on 4 vCPUs (Intel Xeon Platinum 8259CL).", "Our DFT code, HSE06 single point with band energies (16 atoms, 48 k-points, bands at 3 k-points): 32 s on 16 vCPUs (AMD EPYC).", "Our DFT code, r²SCAN single point with band energies (16 atoms, 108 k-points, bands at 4 k-points): 4 s on 4 vCPUs (AMD EPYC).", "Our DFT code, r²SCAN DFPT Γ-point phonons, permittivity and Born charges with their ground state (16 atoms, 80 k-points, further k-points of its own for the field's response): 14 s on 16 vCPUs (AMD EPYC).", "pydefect, finite-size charge corrections, 23 runs: 2 to 8 s each on 4 vCPUs, summing to 69 s.", "Its runs, timed or not, include those on the perfect crystal, and any on an element, but not those behind its hull of competing phases."]}}